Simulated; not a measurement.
{"formula": "BaPr2Sc2O7", "space_group": "P4_2/mnm", "property": "lattice thermal conductivity", "of": {"temperature_K": 300}, "method": {"name": "the phonons' Boltzmann equation with three-phonon, four-phonon and isotope scattering, and wave-like tunnelling between branches, on forces from r²SCAN", "program": "Our DFT code, phono3py 4.13 and FourPhonon 1.3, with our own scripts for the force constants", "known_error": "Our test against measurement left out runs that failed such a check."}, "notes": ["The crystal is taken as perfectly ordered, and any mixing of its elements on one kind of site, as in a solid solution, would usually lower the conductivity, and greatly if their masses differ widely.", "The 4f levels of Pr, which scatter phonons and hold heat in a real crystal, are left out.", "Wavevectors q are in the reciprocal axes of the conventional cell.", "Our tests of these vibrations against measurement had no crystal with a partly filled 4f shell in the core.", "The remaining notes are on the crystal's structure and ground state.", "Pr is calculated as trivalent, with its 4f electrons held in the core, so their moment and levels are left out. Its PAW file is pslibrary's, regenerated with an added f projector that was set by agreement with VASP.", "Pr's filled 4f level can really lie above the anions' bands, and narrow the gap greatly.", "The gap in r²SCAN is usually too narrow, unless a real 4f level lies inside it."], "caution": "Some of these results are doubtful; see the notes after them.", "structure": {"cell": {"a": 5.812, "c": 20.51}, "sites": [["Ba", "4f", 0.2408, 0.2408, 0], ["Pr", "8j", 0.2278, 0.2278, 0.1836], ["Sc", "8j", 0.2436, 0.2436, 0.3996], ["O", "4e", 0, 0, 0.0939], ["O", "4e", 0, 0, 0.3736], ["O", "4g", 0.283, 0.717, 0], ["O", "8h", 0, 0.5, 0.1116], ["O", "8j", 0.3087, 0.3087, 0.2918]], "relaxed_in": "r²SCAN", "starting_structure": "a calculated one from the Materials Project"}, "values": {"conductivity_W_per_m_K": null}, "ground_state": {"method": "r²SCAN", "program": "our DFT code", "energy_above_hull_meV_per_atom": 0, "magnetic_order_without_4f_moments": "none"}, "notes_on_the_results": {"notes": ["The conductivity isn't settled, since the mesh of phonons is too coarse for it.", "The solution itself came to 3.99 W/(m K), as a mean over directions. That and the figures below may be far off, and count as no values. The force constants were fitted to the forces in 30 randomly displaced supercells, with Born charges found by perturbation theory in our DFT code with r²SCAN.", "By direction, the solution came to 4.04 W/(m K) in the plane of a and b, and 3.90 along c. These values by direction aren't settled, since the mesh of phonons is too coarse for them.", "The heat capacity is 2.36 MJ/(m³ K). In displacements as large as classical thermal motion's, the cubic forces are 14% of the harmonic ones. The strongest bonds set that figure, which says little of a loosely held atom. Over all the modes, most of which carry little heat, the phonons' widths are on average 2.7% of their frequencies. Four-phonon collisions make 5% of the scattering of those that carry the heat.", "Half of the heat is carried by phonons below 49 cm⁻¹, and nine tenths below 211, in a spectrum that reaches 708. Half is carried by free paths of over 51 nm, in modes that hold 0.45% of the heat capacity. Half is carried by phonons that are faster than 3.0 km/s, and half by those that live longer than 20 ps. These medians follow whichever modes still carry the heat, so more scattering can raise them.", "By frequency, in steps of 50 cm⁻¹ from zero, the shares of the heat are 49, 36, 3, 2, 3, 2 and 2%, with 4% above 350. By branch, counted from the lowest at each wavevector, the first 6 carry 21, 30, 8, 6, 4 and 11%, and the other 138 together 20%.", "These are the 8 modes with the largest shares of the heat on this mesh of 75 wavevectors, each with its number of equivalent wavevectors, its frequency, speed and lifetime, and their joint share: branch 2 at q = (1/5, 0, 0), ×4, 41 cm⁻¹, 3.3 km/s, 38 ps, 9.5%; branch 2 at q = (1/5, 0, 1/3), ×8, 44 cm⁻¹, 3.0 km/s, 24 ps, 8.0%; branch 1 at q = (1/5, 0, 1/3), ×8, 41 cm⁻¹, 2.8 km/s, 20 ps, 6.1%; branch 1 at q = (1/5, 0, 0), ×4, 40 cm⁻¹, 3.1 km/s, 28 ps, 6.1%; branch 3 at q = (0, 0, 1/3), ×2, 34 cm⁻¹, 6.2 km/s, 36 ps, 5.3%; branch 6 at q = (1/5, 0, 1/3), ×8, 72 cm⁻¹, 4.0 km/s, 8.7 ps, 5.2%; branch 1 at q = (0, 0, 1/3), ×2, 20 cm⁻¹, 3.5 km/s, 95 ps, 4.7%; branch 2 at q = (0, 0, 1/3), ×2, 20 cm⁻¹, 3.5 km/s, 95 ps, 4.7%. The modes nearest Γ also stand for the longer waves that the mesh misses, so their shares, and those of the lowest frequencies, depend on the mesh.", "It would be 4% higher without four-phonon scattering, 1% higher with one isotope of each element, and the same by relaxation times, which treat every collision as resisting the flow. Tunnelling between modes gives 18% of it, or 0.70 W/(m K), which is left out of the shares of the heat above. Our own correction for the longest sound waves, which phono3py's mesh samples poorly, gives 13% of the conductivity. In grains of 100 nm, whose walls scatter every phonon, it is 2.72 W/(m K), or 68% as much. That includes 0.70 W/(m K) of tunnelling, which was calculated again with the walls' scattering added to the modes' widths. Of the heat in those grains, tunnelling aside, half is carried below 64 cm⁻¹ and nine tenths below 284, and the lowest three branches carry 46%. Tunnelling isn't calculated again for the mean values without four-phonon scattering and with one isotope of each element, but is held at 0.70 W/(m K).", "By the fitted force constants, the lowest optical mode at Γ is 53 cm⁻¹, moving the atoms mostly perpendicular to c, with 58% of its kinetic energy on Ba, 19% on Pr, 12% on Sc and 11% on O; and the lowest mode of the waves that double the cell, at Z, is 29 cm⁻¹, moving the atoms mostly perpendicular to c, with 46% of its kinetic energy on Pr, 24% on Ba, 17% on O and 14% on Sc. Under 40 cm⁻¹ the fit can be off by tens of cm⁻¹, and can hide a weak instability. A mode can be low because its atoms are heavy, so these shares needn't show which atom is held most loosely.", "A separate calculation of its harmonic spectrum, by frozen waves, found no imaginary mode at its own wavevectors."]}, "run_times": {"this_property": ["Drawing of randomly displaced supercells: 6 s on 4 vCPUs (AMD EPYC).", "Our DFT code, r²SCAN single point, 34 runs: from 20 s (144 atoms, 2 k-points) to 1.8 min (240 atoms, 3 k-points) on 16 vCPUs, summing to 29 min.", "Our DFT code, r²SCAN DFPT permittivity and Born charges with their ground state (48 atoms, 16 k-points, 16-point k-mesh for the field's response in a reduced basis): 8.1 min on 16 vCPUs (Intel Xeon).", "phono3py and FourPhonon, phonon Boltzmann transport with three-phonon scattering and randomly sampled four-phonon processes, after a fit of force constants to given forces (48 atoms, 75 three-phonon q-points): 7.3 min on 16 vCPUs (AMD EPYC).", "Together these used 12 vCPU-hours."]}}